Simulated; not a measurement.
{"formula": "MgTi5Ir6", "space_group": "Immm", "property": "electric field gradients and quadrupole couplings", "method": {"name": "r²SCAN", "program": "dft", "known_error": "These runs use's own PAW data, which differ from the ground state's."}, "notes": ["The gradients are for atoms at rest. Vzz is the tensor's principal value of largest size. A coupling is the size of eQVzz/h, for the isotope's tabulated quadrupole moment Q (Stone, IAEA, INDC(NDS)-0833, 2021). A site's number counts its element's sites in the structure's order.", "Spin–orbit coupling is left out, which can move the gradients at and beside Ir. In our tests it moved some heavy elements' by next to nothing, and Bi's in Bi₂Se₃ by over half."], "caution": "Some of these results are doubtful; see the notes after them.", "structure": {"cell": {"a": 4.189, "b": 6.823, "c": 12.502}, "sites": [["Mg", "2a", 0, 0, 0], ["Ti", "2d", 0.5, 0, 0.5], ["Ti", "4i", 0, 0, 0.3273], ["Ti", "4j", 0.5, 0, 0.1585], ["Ir", "4h", 0, 0.2339, 0.5], ["Ir", "8l", 0, 0.26, 0.1691]], "relaxed_in": "r²SCAN", "starting_structure": "a calculated one from the Alexandria database"}, "values": {"sites": {"Mg": {"Vzz_1e21_V_per_m2": 0.11, "asymmetry": 0.86, "isotope": "25Mg", "quadrupole_coupling_size_MHz": 0.514, "highest_NQR_line_MHz": 0.139}, "Ti1": {"Vzz_1e21_V_per_m2": -1.44, "asymmetry": 0.28, "isotope": "49Ti", "quadrupole_coupling_size_MHz": 8.6, "highest_NQR_line_MHz": 1.83}, "Ti2": {"Vzz_1e21_V_per_m2": 0.37, "asymmetry": 0.92, "isotope": "49Ti", "quadrupole_coupling_size_MHz": 2.2, "highest_NQR_line_MHz": 0.428}, "Ti3": {"Vzz_1e21_V_per_m2": 1.35, "asymmetry": 0.31, "isotope": "49Ti", "quadrupole_coupling_size_MHz": 8.05, "highest_NQR_line_MHz": 1.71}, "Ir1": {"Vzz_1e21_V_per_m2": 7.59, "asymmetry": 0.62, "Vzz_axis": "along b", "isotope": "191Ir", "quadrupole_coupling_size_MHz": 150, "highest_NQR_line_MHz": 79.5}, "Ir2": {"Vzz_1e21_V_per_m2": 8.92, "asymmetry": 0.25, "Vzz_axis": "along b", "isotope": "191Ir", "quadrupole_coupling_size_MHz": 176, "highest_NQR_line_MHz": 88.9}}}, "ground_state": {"method": "r²SCAN", "program": "dft", "energy_above_hull_meV_per_atom": 31, "magnetic_order": "none"}, "notes_on_the_results": {"notes": ["By Löwdin's projections in the DFT code, Ir1's d orbitals hold 8.09 electrons, and dxy + dx²−y² − (dxz + dyz)/2 − dz² is −0.12, with z along the axis of Vzz; Ir2's d orbitals hold 8.05 electrons, and dxy + dx²−y² − (dxz + dyz)/2 − dz² is −0.10, with z along the axis of Vzz. These counts move charge from anions to cations, so they compare only between sites with like neighbours, and to about 0.03 electron. A positive imbalance makes Vzz more positive, but uneven p orbitals, which aren't counted, often outweigh it.", "The gradient at Ir1 and Ir2 is less sure than the known error says.", "At Mg, Ti1, Ti2 and Ti3, a coarser mesh of k-points may change the gradient by up to a quarter, or by 0.04 × 10²¹ V/m² where it is small.", "Where the asymmetry is near 1, Vzz's sign and axis say little."]}, "run_times": {"this_property": ["r²SCAN single point with electric field gradients (12 atoms, 1,080 k-points): 72 s on 4 vCPUs (Intel Xeon).", "r²SCAN single point with electric field gradients on a coarser k-mesh as a check (12 atoms, 480 k-points): 56 s on 4 vCPUs (Intel Xeon).", "r²SCAN single point (12 atoms, 480 k-points): 71 s on 4 vCPUs (Intel Xeon).", "Together these used 13 vCPU-minutes."]}}